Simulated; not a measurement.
{"formula": "EuPd2Si2", "space_group": "I4/mmm", "property": "relaxed structure and ground state", "method": {"name": "r²SCANh", "program": "dft", "in_general": "The crystal is relaxed with density functional theory in a plane-wave PAW code, using r²SCANh, a hybrid of r²SCAN with a tenth of exact exchange, with spin. DFT starts from a learned potential's guess (PET-MAD or PET-OMat) where that lies near the starting structure, and from the starting structure too where the guess goes far. A few collinear magnetic orders are tried wherever a moment survives, and the relaxation keeps the starting symmetry unless such an order lowers it. All this is at 0 K, for perfectly ordered crystals, without zero-point energy, spin–orbit coupling, a Hubbard U or long-range dispersion forces. Here r²SCAN relaxes each crystal first and searches its magnetic orders. r²SCANh then relaxes it again on a coarser k-mesh, and its energy is corrected to the usual mesh by the change that r²SCAN shows between the two. That leaves an error of about 2 meV per atom in an insulator, and up to 20 in a metal. Where both functionals give a crystal no moments and a gap of over 0.15 eV, and r²SCAN shows that the coarser mesh displaces its structure, that is corrected in the same way."}, "notes": ["Eu's 4f electrons are in the valence. Functionals often place such levels poorly, and we haven't tested r²SCANh on them.", "r²SCANh began from r²SCAN's result, and ran on a coarser k-mesh. Its energy is corrected to the usual mesh by the change that r²SCAN shows between the two, which in a metal leaves it uncertain by 5 to 20 meV per atom."], "structure": {"cell": {"a": 4.246, "c": 9.9}, "sites": [["Eu", "2a", 0, 0, 0], ["Pd", "4d", 0, 0.5, 0.25], ["Si", "4e", 0, 0, 0.3761]], "relaxed_in": "r²SCANh", "starting_structure": "a calculated one from the Materials Project", "before_relaxation": {"space_group": "I4/mmm", "cell": {"a": 4.237, "c": 9.953}, "sites": [["Eu", "2a", 0, 0, 0], ["Pd", "4d", 0, 0.5, 0.25], ["Si", "4e", 0, 0, 0.3785]]}}, "values": {"volume_Å3_per_atom": 17.85, "density_g_per_cm3": 7.83, "formation_energy_eV_per_atom": -0.847, "band_gap_eV": 0.0, "magnetic_order": "antiferromagnetic", "net_spin_moment_μB_per_formula_unit": 0.0, "largest_atomic_spin_moment_μB": 6.81}, "notes_on_the_results": {"notes": ["Relaxed EuPd₂Si₂: space group I4/mmm, 5 atoms in the primitive cell, 17.85 Å³ per atom, 7.83 g/cm³", "Neighbours: Eu has 8 Si at 3.24 Å and 8 Pd at 3.26 Å [2 more Si at 3.72 Å]. Pd has 4 Si at 2.46 Å, 4 Pd at 3.00 Å and 4 Eu at 3.26 Å. Si has 1 Si at 2.45 Å, 4 Pd at 2.46 Å and 4 Eu at 3.24 Å [1 more Eu at 3.72 Å].", "Formation energy: −0.847 eV per atom, from distorted bcc Eu (space group Cmme, antiferromagnetic in the lowest state that our search found in r²SCANh), fcc Pd (space group Fm-3m, ferromagnetic in the lowest state that our search found in r²SCANh, unlike the real metal) and Si (space group Fd-3m).", "Magnetism: undecided, since r²SCANh can't rank its best parallel and opposed orders. The results here are for the one that is antiferromagnetic, with no net moment. Spins are parallel out to 4.25 Å, and opposed in all of the Eu–Eu pairs at 5.79 Å and in none at 6.00 Å. The spins form alternating (001) layers, 4.9 Å apart. The moments within atomic spheres, whose radii are about 0.4 of each atom's shortest bond and so grow with it, are Eu ±6.81 μB. r²SCAN searched the magnetic orders from four collinear starts, and its best with opposed spins was then relaxed in r²SCANh, as were parallel spins. In r²SCANh it lies 25 meV per Eu below them, give or take 100 on these k-meshes, which is too little to rank them. The order that can't be ranked against this one has a net moment. In r²SCAN itself, the best order with opposed spins lies 19.6 meV per Eu below parallel spins.", "r²SCAN had relaxed the crystal to 17.78 Å³ per atom.", "Band gap (r²SCANh): none, so it is a metal."]}, "run_times": {"this_calculation": ["r²SCAN single point, 13 runs (spin-polarised): from 7 s (5 atoms, 128 k-points) to 29 s (10 atoms, 486 k-points) on 4 vCPUs (AMD EPYC), summing to 3.0 min.", "r²SCAN single point (10 atoms, 256 k-points, spin-polarised, light settings): 10 s on 16 vCPUs (AMD EPYC).", "r²SCAN relaxation, 2 runs (spin-polarised): 8 s (5 atoms, 512 k-points, 4 steps) and 13 s (10 atoms, 486 k-points, 5 steps) on 16 vCPUs (AMD EPYC).", "r²SCANh single point, 4 runs (spin-polarised): from 46 s (5 atoms, 6×6×6 k-mesh) to 4.2 min (10 atoms, 108 k-points) on 16 vCPUs, summing to 9.6 min.", "PBEsol+U single point, 4 runs (spin-polarised): from 3 s (5 atoms, 32 k-points) to 6 s (10 atoms, 16 k-points) on 4 vCPUs (AMD EPYC), summing to 19 s.", "PBEsol+U search for the lowest filling of the orbitals, 2 runs (spin-polarised, light settings): 4 s (5 atoms, 32 k-points) and 8 s (10 atoms, 16 k-points) on 4 vCPUs (AMD EPYC).", "r²SCANh relaxation, 2 runs (spin-polarised, 6 steps): 4.1 min (5 atoms, 6×6×6 k-mesh) and 15 min (10 atoms, 108 k-points) on 16 vCPUs.", "Together these used 8.1 vCPU-hours."]}}